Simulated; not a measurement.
{"formula": "BaAu2F12", "space_group": "P-4m2", "property": "spin–orbit splittings at the band edges", "method": {"name": "r²SCAN with spin–orbit coupling", "program": "dft", "known_error": "In our tests on 11 semiconductors with no atom heavier than tellurium, r²SCAN's split-off energies were typically 5% under the measured ones (in Carrier and Wei, arXiv:cond-mat/0403409), while its gaps are usually too narrow, and its spin splittings have had only one test against measurement (Sakano et al., arXiv:1205.3005)."}, "notes": ["The bands, and so the gap, were made self-consistent with spin–orbit coupling, with no atom moved.", "The remaining notes are on the crystal's structure and ground state.", "In our tests on compounds of Rh, Ir, Pd, Pt or Au with oxygen or a halogen, the gap in r²SCAN+rVV10 was typically 30 to 50% narrower than HSE06's, which may itself be too wide."], "values": {"r²SCAN_gap_without_the_coupling_eV": 2.39, "r²SCAN_gap_with_the_coupling_eV": 2.3, "valence_top_at": "Γ", "conduction_bottom_at": "M", "valence_spin_splitting_meV": 0, "valence_spin_splitting_coefficient_α_eV_Å": "under 0.05", "conduction_spin_splitting_meV": 0, "conduction_spin_splitting_coefficient_α_eV_Å": "under 0.05"}, "structure": {"cell": {"a": 6.223, "c": 6.505}, "sites": [["Ba", "1a", 0, 0, 0], ["Au", "2g", 0, 0.5, 0.2818], ["F", "2g", 0, 0.5, 0.5722], ["F", "2g", 0, 0.5, 0.9858], ["F", "8l", 0.2075, 0.2735, 0.2735]], "relaxed_in": "r²SCAN+rVV10", "starting_structure": "a guess, made by putting other elements into another crystal's structure, and relaxing or resizing it with learned potentials"}, "ground_state": {"method": "r²SCAN+rVV10", "program": "dft", "energy_above_hull_meV_per_atom": 20, "magnetic_order": "none"}, "notes_on_the_results": {"notes": ["Without the coupling, neither edge is a threefold level that lies clear of the other bands, so no split-off energy is given.", "Spins at the valence edge: the band's two branches lie within 1 meV of each other. Near Γ they have no splitting that is linear in k, or one with a coefficient under 0.05 eV Å. The fit gives about 0.010, which is too small to be resolved here.", "Spins at the conduction edge: the band's two branches lie within 1 meV of each other. Near M they have no splitting that is linear in k, or one with a coefficient under 0.05 eV Å. The fit gives about 0.031, which is too small to be resolved here.", "The remaining notes are on the crystal's structure and ground state.", "The crystal lies 20 meV per atom above another structure of this formula, one built by analogy with a form of BaSb₂F₁₂, in space group P1."]}, "run_times": {"this_property": ["r²SCAN single point, 2 runs (15 atoms): 15 s (36 k-points) and 25 s (150 k-points) on 4 vCPUs (AMD EPYC).", "r²SCAN single point with band energies, 3 runs (15 atoms, 36 k-points): from 14 s (bands at 7 k-points) to 33 s (bands at 46 k-points) on 4 vCPUs (AMD EPYC), summing to 64 s.", "r²SCAN+SOC single point with band energies (15 atoms, 36 k-points, with a search for the band edges over many further k-points): 70 s on 16 vCPUs (AMD EPYC).", "Together these used 26 vCPU-minutes."]}}